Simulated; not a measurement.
{"film": "amorphous In–Ga oxide (In:Ga = 3:1)", "defect": "an oxygen vacancy", "method": "Plane-wave PAW DFT in VASP 6.6.1, with the potentials In_d, Ga_d_GW, Zn, O and H, at 450 eV, in a periodic amorphous cell of about 72 metal atoms, made self-consistent at the one k-point (¼, ¼, ¼). Each run begins with a rough one in PBEsol, which in a charged cell gives a BRMIX warning, as it starts from neutral atoms. Every run is a single point at a structure that r²SCAN relaxed in our DFT code, in a cell that a learned potential had quenched. A defect's structure is a minimum from a search about one site. It needn't be the lowest there, nor its charge the stable one. The cell has one defect for about 100 O, and a uniform background cancels any charge. Its O are matched to the perfect film's by the least movement, which also names any vacant site, and a distance from the defect is from the nearest of that site and its H. r²SCAN and LAK are meta-GGAs, and HSE06 is a screened hybrid. A quadrupole coupling, as NMR sees it, is C_Q = eQV_zz/h, where V_zz is the largest principal value in size of the electric field gradient at the nucleus, with the atoms at rest and no spin. η is that tensor's asymmetry, from 0 to 1, and near 1 the sign of C_Q means little. Q is 2.85783 for ²H, −25.58 for ¹⁷O, 772 for ¹¹⁵In, 107 for ⁷¹Ga and 122 for ⁶⁷Zn, in mb (Pyykkö, Mol. Phys. 116, 1328, 2018), the last good to 8%. The cores are frozen, so their polarisation is left out. The atoms described are any H, any hydroxyl's O, the nearest metal to any H on metal and, where electrons are trapped, the nearby metal or pair of metals whose spheres gain most s electrons in r²SCAN. Beside an H, those must also match the metals that hold the electrons in our DFT code. If that leaves no O or no metal, the most changed one is added, which is that within 4 Å whose 1s level the defect moves most, up or down. In, Ga and Zn count as bonded to O within 2.65, 2.35 and 2.5 Å, and to H within 2.45, 2.2 and 2.25, and H to O within 1.3.", "film's_making": "The film is modelled by 8 cubic, periodic and stoichiometric cells of 180 atoms, with no surface and no hydrogen of their own. A learned potential cooled each from a melt, at 10 K/ps from 1,900 to 700 K, at no pressure. r²SCAN relaxed the cells to zero pressure, though a cube keeps a shear stress of about 1 GPa, and aged them: it put a vacancy (neutral, and +2) or a proton at each O, or a hydride beside each metal atom, relaxed, undid that and relaxed again, and kept any form that was over 0.04 eV lower with no O–O or metal–metal bond. A wider search can still find lower ones. A sputtered or ALD film isn't made so, and its structure may differ.", "known_errors": "Against PySCF's r²SCAN with all electrons in 11 small molecules, the gradients at In, Ga and Zn were on average 10 to 12% too small with the usual potentials, and 2 to 4% with semicore ones, which free the next s and p shells. With either they were about 4% too small at O, and 3% too large at H. In four cells of amorphous InGaZnO₄, semicore potentials raised In's by 10%, Ga's by 9% and Zn's by 4%. No value here is corrected for that. In five defects' cells with the usual potentials, a cutoff of 600 eV or four k-points moved an element's in r²SCAN by under 1% on average. No larger cell was tried, and no second code has repeated a film.", "lab_check": "Against seven measured couplings of Zn, Ga and O in crystalline oxides and hydroxides, r²SCAN's median miss was 20%, which misses our bar of 15%, LAK's 20% and HSE06's 18%. r²SCAN's were 20 to 26% too small at three Ga, 43% at the one Zn, and up to 17% too large at three O. With semicore potentials, which we tried afterwards, its median miss was 18%. We found none at In or H, or in a film.", "series": "Quadrupole couplings: oxygen vacancies in amorphous In–Ga oxide (In:Ga = 3:1)", "cell": {"name": "cell 5, site 174", "atoms_with_no_defect": "In54 Ga18 O108", "side_Å": 13.21, "film's_density_g/cm³": 6.51}, "charge": "0", "metals_about_the_vacant_site_in_the_perfect_film": "In2Ga2", "atoms_within_4_Å_of_the_defect_or_described_below,_by_their_numbers_in_this_cell,_xyz_in_Å": "the vacant site: 0.00 0.00 0.00; Ga 65: 0.81 0.64 1.09; Ga 61: -0.99 1.18 -0.63; O 72: 2.40 0.31 0.14; O 94: 0.48 -0.86 2.25; In 5: 1.73 -1.22 -1.39; In 30: -0.75 -2.28 1.16; O 95: -2.47 0.06 -1.23; O 109: 0.71 -2.73 -0.28; O 128: 0.04 1.72 2.43; O 129: -0.43 1.96 -2.20; O 118: 0.10 -1.35 -2.74; O 148: -2.31 -1.01 1.80; O 99: -2.06 2.54 0.24; O 125: -1.93 -2.87 -0.63; In 45: -1.97 -1.74 -2.51; O 91: 2.47 0.30 -2.65; In 28: -1.02 -0.02 3.62; In 23: -3.78 -0.68 0.33", "nuclei": [{"nucleus": "¹⁷O of atom 99", "is": "the most changed O within 4 Å", "neighbours_(and_how_many_O_each_metal_has)": "Ga at 1.87 Å (4 O), Ga at 1.94 Å (3 O), In at 2.21 Å (6 O)", "from_the_defect_Å": 3.27, "in_the_perfect_film": "Ga at 1.88 Å (4 O), Ga at 1.89 Å (4 O), In at 2.23 Å (6 O)", "moved_from_there_Å": 0.06, "in_the_perfect_film_in_r²SCAN": {"C_Q_MHz": 4.58, "η": 0.69}, "C_Q_MHz": {"r²SCAN": 4.33, "LAK": 3.99, "HSE06": 4.55}, "η": {"r²SCAN": 0.71, "LAK": 0.74, "HSE06": 0.67}}, {"nucleus": "⁷¹Ga of atom 61", "is": "a metal with a share of the trapped electrons", "neighbours": "O at 1.84, 1.94 and 1.95 Å; nearest metal Ga at 2.56 Å", "from_the_defect_Å": 1.67, "in_the_perfect_film": "O at 1.81, 1.83, 1.88 and 1.88 Å; nearest metal Ga at 3.28 Å", "moved_from_there_Å": 0.24, "s_electrons_gained_in_r²SCAN": 0.1, "in_the_perfect_film_in_r²SCAN": {"C_Q_MHz": 13.9, "η": 0.58}, "C_Q_MHz": {"r²SCAN": -18.9, "LAK": -20.7, "HSE06": -20.0}, "η": {"r²SCAN": 0.76, "LAK": 0.71, "HSE06": 0.74}}, {"nucleus": "⁷¹Ga of atom 65", "is": "a metal with a share of the trapped electrons", "neighbours": "O at 1.88, 1.88 and 1.93 Å; nearest metal Ga at 2.56 Å", "from_the_defect_Å": 1.51, "in_the_perfect_film": "O at 1.87, 1.87, 1.94, 1.99 and 2.07 Å; nearest metal In at 3.20 Å", "moved_from_there_Å": 0.54, "s_electrons_gained_in_r²SCAN": 0.09, "in_the_perfect_film_in_r²SCAN": {"C_Q_MHz": -24.6, "η": 0.67}, "C_Q_MHz": {"r²SCAN": 22.6, "LAK": 23.1, "HSE06": 23.3}, "η": {"r²SCAN": 0.84, "LAK": 0.73, "HSE06": 0.82}}], "other_atoms_within_4_Å": {"columns": "the atom (and its neighbours), its distance from the defect in Å, C_Q in MHz in the perfect film in r²SCAN, the same here in r²SCAN, LAK and HSE06, and η here in r²SCAN", "rows": ["O 72 (In3Ga) 2.43 -2.55 -2.98 -2.74 -3.02 0.50", "O 94 (In3Ga) 2.46 -1.52 -2.15 -2.02 -2.14 0.63", "In 5 (6 O, was 7 O) 2.53 190 225 224 234 0.36", "In 30 (6 O) 2.66 296 252 250 264 0.55", "O 95 (In3Ga) 2.76 1.76 1.55 1.45 1.61 0.86", "O 109 (In4) 2.83 0.72 1.56 1.48 1.59 0.21", "O 128 (In3Ga) 2.98 2.55 2.00 1.86 2.08 0.80", "O 129 (In2Ga) 2.98 5.15 5.28 4.81 5.57 0.41", "O 118 (In3) 3.06 4.23 4.51 4.22 4.73 0.11", "O 148 (In3Ga) 3.10 1.20 -1.22 -1.05 -1.36 0.66", "O 125 (In4) 3.51 -1.84 -1.61 -1.53 -1.67 0.31", "In 45 (6 O) 3.63 151 122 121 130 0.96", "O 91 (In3Ga) 3.63 -1.61 -1.58 -1.53 -1.62 0.61", "In 28 (7 O, was 6 O) 3.76 178 159 158 168 0.83", "In 23 (5 O) 3.86 214 234 231 246 0.51"]}, "run_times": ["r²SCAN ground state, with core levels and field gradients, in VASP, 2 runs (179 to 180 atoms): 562 to 645 s each on 16 vCPUs (AMD EPYC).", "LAK ground state, with core levels and field gradients, in VASP (179 atoms): 1,262 s on 16 vCPUs (AMD EPYC).", "HSE06 ground state, with core levels and field gradients, in VASP (179 atoms): 2,766 s on 16 vCPUs (Intel Xeon)."]}